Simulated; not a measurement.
{"material": "amorphous SiO₂/largely crystalline HfO₂ with an oxide layer of 75% Ra and 25% Ta", "family": "dipole layers between amorphous silica and largely crystalline hafnia", "design": {"dopant": "Ra", "codopant": "Ta", "share": 25}, "added_cations_1e14_per_cm2": {"Ra": 5.44, "Ta": 1.81}, "method": "Learned potentials made this structure. NEP89 quenched the two films, and PET-MAD relaxed them, and then, with every mass set to 25 u, melted the middle of the stack at 5000 K, held it at 3200 K for 4.5 ps, cooled it to 1400 K in 9 ps and then to 100 K, and relaxed it. r²SCAN at 500 eV (PAW, Γ point, dipole correction) then relaxed it for up to 12 steps, towards 0.12 eV/Å. Atoms tagged 0 stayed where the potentials put them, and those tagged 2 moved as one body. The undoped stacks' and crystalline oxides' values were calculated beforehand in the DFT code, with the same PAW files. A threshold shift is the vacuum step of a blank, which is the same stack with a layer of HfO₂, less this stack's.", "check_against_measurements": "This method missed its check: for six elements, differences between mean shifts were 0.32 V off, where 0.25 was allowed and predicting no change gives 0.44. That supports a large change's direction, and not its size. The other quantities are unchecked. No measured shift was compared for Ra.", "limits": "There is no silicon channel, gate metal or fixed charge, and the layer was put at the interface by hand. The potentials have no explicit long-range electrostatics. PET-MAD's energies favour large dipoles more than r²SCAN's do, so it probably exaggerates differences between layers. The slab's free faces can set its gap. The melt's height is fixed by an assumed volume for each oxide, which the added thickness mostly repeats.", "note": "This is one small glass. Its step scatters from glass to glass by 0.6 to 1.2 V, depending on the layer, so only the mean of many is a prediction. A state's shares are as the DFT code divides it among the atoms, and another division would give other shares.", "zero_of_the_shifts": "The blank only adds HfO₂ to HfO₂, which should shift nothing, yet its vacuum step lies 0.26 ± 0.05 V from that of the stack with no layer, for an unknown cause. So the zero of these shifts is unsure by about that much, and those from the blank were mostly more negative than the measured ones.", "threshold_shift_of_all_cells_V": {"mean": -0.951, "standard_error": 0.089, "cells": 128, "mean_from_the_stack_with_no_layer": -0.686}, "r2SCAN": {"vacuum_step_hafnia_less_silica_eV": -0.661, "slab_gap_eV": 3.917, "highest_filled_state_shares": {"O": 0.95, "Si": 0.0, "Hf": 0.04, "Ra": 0.01, "Ta": 0.0}, "lowest_empty_state_shares": {"O": 0.6, "Si": 0.08, "Hf": 0.07, "Ra": 0.18, "Ta": 0.08}, "threshold_shift_V": -1.041, "largest_force_left_eV_per_angstrom": 0.136, "dopants": {"Ra": {"effective_coordination_number": 5.8, "oxygen_bond_angstrom": 2.822, "share_of_its_oxygens_on_Si": 0.45, "share_of_its_oxygens_on_Hf": 0.55}, "Ta": {"effective_coordination_number": 5.0, "oxygen_bond_angstrom": 1.941, "share_of_its_oxygens_on_Si": 0.45, "share_of_its_oxygens_on_Hf": 0.45}}, "Si_O_Si_bridges": 43, "oxygens_on_one_Si": 10, "O_O_bonds": 0}, "structure_from_the_learned_potentials": {"cell_angstrom": [10.5, 10.5, 30.0], "elements": "O O O O O Si Si Si Si O Si Si O O O O O O O O Si Si O O Si Si O O O O Si O O Si Si O O Si O O Si Si Si Si O Si O O O O O O Si Si O O O Si O O O O O Si O O O O O Si O O Hf O Hf Hf Hf Hf O O O O O O O O O O O Hf O O O O O O O O O O O O O O Hf Hf Hf O O O O O Hf Hf Hf O O O O O Hf Hf Hf Hf Hf Hf O Hf O Hf Hf O O O O O Hf Hf O O Hf O O O Ra O O O O O O Ra O O Ta O Ra Ta Ra O O Ra Ra", "tags": "0110100111100100111001010110001111000011111110111000011100000000001110012211112111212112212221211212122112122121212112121221222211221111212221121111111111111111111", "positions_angstrom": [[1.5, 6.109, 8.761], [9.925, 2.878, 10.368], [9.239, 9.778, 12.508], [9.453, 1.032, 5.434], [9.179, 7.115, 12.508], [4.208, 8.184, 6.44], [9.647, 2.476, 6.229], [0.271, 7.191, 12.067], [8.247, 8.477, 12.484], [5.388, 0.299, 11.421], [7.866, 5.189, 9.5], [3.072, 6.487, 8.628], [7.533, 4.379, 8.131], [1.981, 3.354, 11.493], [8.498, 3.562, 5.816], [2.8, 2.696, 7.754], [1.873, 1.423, 9.849], [4.223, 4.742, 12.051], [5.464, 7.25, 11.614], [9.347, 2.106, 7.792], [7.524, 4.675, 6.544], [0.921, 2.331, 10.848], [7.769, 8.031, 7.873], [4.421, 2.64, 10.624], [6.704, 9.218, 7.903], [0.066, 6.72, 9.099], [7.653, 8.491, 10.993], [3.265, 4.152, 5.669], [8.193, 6.123, 6.16], [9.105, 8.671, 5.633], [3.597, 3.199, 11.945], [3.72, 2.174, 13.164], [9.236, 0.367, 9.959], [8.229, 2.674, 10.699], [9.963, 10.041, 5.946], [0.976, 9.902, 5.426], [5.645, 8.907, 6.718], [2.952, 1.328, 8.618], [6.938, 1.975, 9.911], [0.474, 1.084, 11.864], [6.385, 7.744, 10.353], [4.107, 6.312, 11.678], [9.46, 0.552, 11.577], [0.322, 4.109, 15.787], [0.325, 7.634, 10.474], [2.338, 2.895, 6.197], [8.384, 1.723, 12.032], [3.498, 6.62, 10.2], [6.767, 6.333, 9.662], [3.351, 7.867, 7.793], [0.69, 3.065, 6.065], [9.98, 10.101, 7.568], [4.397, 5.188, 6.307], [5.39, 1.37, 10.238], [5.847, 8.82, 9.271], [2.928, 4.971, 14.79], [5.934, 4.643, 6.104], [2.359, 10.478, 6.042], [3.961, 5.355, 7.876], [3.424, 9.337, 5.62], [2.252, 0.192, 7.674], [2.692, 1.472, 5.447], [4.458, 0.77, 8.882], [8.807, 7.499, 6.766], [10.143, 7.243, 7.629], [4.354, 6.725, 5.693], [0.933, 5.78, 12.472], [9.394, 5.701, 9.53], [7.758, 4.216, 10.822], [9.003, 0.622, 8.35], [7.481, 0.161, 7.92], [3.336, 7.025, 12.909], [3.888, 5.136, 24.145], [5.038, 3.385, 24.57], [8.836, 8.583, 20.531], [6.704, 7.078, 17.714], [2.118, 8.678, 20.226], [3.342, 5.207, 16.838], [10.288, 3.395, 24.574], [9.109, 0.236, 20.347], [5.326, 8.672, 18.162], [2.746, 5.737, 18.668], [2.596, 3.393, 24.52], [1.614, 6.768, 20.939], [5.359, 5.136, 22.756], [6.796, 3.464, 20.826], [4.061, 9.928, 15.566], [5.358, 8.638, 22.753], [10.285, 10.394, 24.568], [5.39, 8.871, 20.162], [7.843, 10.392, 24.519], [7.885, 8.642, 22.562], [5.36, 1.64, 22.751], [9.164, 2.684, 19.495], [2.594, 10.39, 24.516], [6.688, 10.238, 20.944], [0.098, 8.572, 19.576], [2.638, 1.645, 22.561], [9.047, 6.577, 20.631], [2.636, 8.644, 22.556], [8.018, 1.464, 15.822], [5.036, 10.389, 24.566], [5.033, 6.887, 24.568], [5.197, 1.579, 19.797], [3.75, 8.48, 16.814], [1.224, 10.395, 23.043], [5.36, 3.4, 19.02], [7.887, 5.141, 22.564], [10.284, 6.891, 24.57], [10.11, 1.031, 17.715], [7.842, 6.895, 24.519], [7.059, 2.205, 18.291], [6.477, 3.389, 23.044], [7.5, 1.546, 20.328], [1.227, 3.395, 23.045], [2.097, 1.48, 18.87], [1.477, 4.251, 16.938], [7.888, 1.644, 22.563], [3.805, 10.038, 20.463], [7.846, 3.392, 24.521], [3.446, 5.611, 20.518], [3.886, 8.638, 24.142], [9.137, 8.642, 24.147], [7.378, 5.47, 20.43], [6.473, 6.888, 23.044], [9.14, 5.141, 24.148], [2.592, 6.894, 24.512], [3.892, 1.638, 24.144], [4.391, 3.597, 17.255], [0.264, 1.418, 19.829], [6.475, 10.39, 23.044], [0.108, 8.644, 22.757], [1.12, 2.974, 20.863], [3.738, 3.549, 20.289], [1.367, 0.026, 20.953], [2.43, 8.896, 18.201], [9.14, 1.644, 24.148], [3.231, 1.526, 20.496], [0.11, 1.647, 22.757], [2.637, 5.138, 22.559], [1.222, 6.892, 23.041], [7.792, 8.425, 18.858], [0.523, 2.803, 14.946], [0.108, 5.143, 22.755], [10.04, 8.776, 17.003], [3.945, 7.533, 20.439], [7.842, 7.352, 16.226], [9.37, 3.946, 16.661], [1.003, 8.165, 13.151], [2.3, 7.389, 15.733], [7.275, 8.462, 13.712], [2.558, 1.679, 16.131], [0.196, 5.593, 15.051], [5.37, 5.38, 19.597], [1.916, 6.369, 14.131], [6.527, 7.21, 20.957], [7.907, 5.626, 14.41], [8.715, 2.236, 17.296], [0.2, 5.032, 19.33], [4.864, 6.622, 16.671], [7.662, 5.462, 18.452], [6.21, 0.326, 14.178], [2.911, 9.907, 12.029]]}, "structure_after_r2SCAN": {"cell_angstrom": [10.5, 10.5, 30.0], "elements": "O O O O O Si Si Si Si O Si Si O O O O O O O O Si Si O O Si Si O O O O Si O O Si Si O O Si O O Si Si Si Si O Si O O O O O O Si Si O O O Si O O O O O Si O O O O O Si O O Hf O Hf Hf Hf Hf O O O O O O O O O O O Hf O O O O O O O O O O O O O O Hf Hf Hf O O O O O Hf Hf Hf O O O O O Hf Hf Hf Hf Hf Hf O Hf O Hf Hf O O O O O Hf Hf O O Hf O O O Ra O O O O O O Ra O O Ta O Ra Ta Ra O O Ra Ra", "tags": "0110100111100100111001010110001111000011111110111000011100000000001110012211112111212112212221211212122112122121212112121221222211221111212221121111111111111111111", "positions_angstrom": [[1.5, 6.109, 8.761], [9.949, 2.894, 10.361], [9.201, 9.857, 12.484], [9.453, 1.032, 5.434], [9.088, 7.227, 12.427], [4.208, 8.184, 6.44], [9.647, 2.476, 6.229], [0.155, 7.319, 11.91], [8.168, 8.6, 12.392], [5.427, 0.358, 11.39], [7.878, 5.2, 9.494], [3.072, 6.487, 8.628], [7.533, 4.379, 8.131], [2.025, 3.364, 11.506], [8.498, 3.562, 5.816], [2.8, 2.696, 7.754], [1.887, 1.451, 9.846], [4.24, 4.822, 11.992], [5.506, 7.257, 11.577], [9.347, 2.106, 7.792], [7.524, 4.675, 6.544], [0.954, 2.354, 10.855], [7.769, 8.031, 7.873], [4.455, 2.707, 10.568], [6.704, 9.218, 7.903], [0.062, 6.728, 9.083], [7.652, 8.591, 10.869], [3.265, 4.152, 5.669], [8.193, 6.123, 6.16], [9.105, 8.671, 5.633], [3.656, 3.271, 11.905], [3.891, 2.317, 13.158], [9.25, 0.406, 9.953], [8.245, 2.7, 10.669], [9.963, 10.041, 5.946], [0.976, 9.902, 5.426], [5.645, 8.907, 6.718], [2.952, 1.328, 8.618], [6.961, 2.002, 9.87], [0.488, 1.127, 11.88], [6.392, 7.771, 10.315], [4.115, 6.391, 11.638], [9.472, 0.623, 11.571], [0.125, 4.311, 15.478], [0.191, 7.782, 10.333], [2.338, 2.895, 6.197], [8.379, 1.78, 12.019], [3.531, 6.658, 10.156], [6.802, 6.361, 9.632], [3.351, 7.867, 7.793], [0.69, 3.065, 6.065], [9.98, 10.101, 7.568], [4.397, 5.188, 6.307], [5.396, 1.407, 10.205], [5.807, 8.808, 9.225], [2.788, 5.07, 14.551], [5.934, 4.643, 6.104], [2.359, 10.478, 6.042], [3.961, 5.355, 7.876], [3.424, 9.337, 5.62], [2.252, 0.192, 7.674], [2.692, 1.472, 5.447], [4.458, 0.77, 8.882], [8.807, 7.499, 6.766], [10.143, 7.243, 7.629], [4.354, 6.725, 5.693], [0.917, 5.924, 12.149], [9.417, 5.673, 9.5], [7.761, 4.232, 10.807], [9.003, 0.622, 8.35], [7.481, 0.161, 7.92], [3.307, 7.149, 12.802], [3.637, 5.738, 23.853], [4.787, 3.987, 24.278], [8.59, 9.193, 20.243], [6.45, 7.56, 17.477], [1.857, 9.259, 19.863], [3.072, 5.598, 16.58], [10.037, 3.997, 24.282], [8.878, 0.841, 20.092], [5.025, 9.172, 17.792], [2.476, 6.216, 18.371], [2.345, 3.995, 24.228], [1.366, 7.365, 20.626], [5.108, 5.739, 22.464], [6.587, 4.055, 20.563], [3.7, 10.081, 15.109], [5.107, 9.24, 22.461], [10.034, 10.996, 24.277], [5.177, 9.424, 19.802], [7.592, 10.994, 24.227], [7.634, 9.244, 22.27], [5.108, 2.242, 22.459], [8.937, 3.235, 19.169], [2.343, 10.992, 24.224], [6.435, 10.81, 20.661], [-0.18, 9.161, 19.257], [2.387, 2.247, 22.269], [8.762, 7.192, 20.379], [2.385, 9.246, 22.265], [7.978, 1.414, 15.906], [4.784, 10.991, 24.274], [4.782, 7.489, 24.276], [5.051, 2.154, 19.54], [3.466, 8.778, 16.517], [0.973, 10.997, 22.751], [5.196, 3.993, 18.746], [7.636, 5.743, 22.272], [10.033, 7.493, 24.278], [10.089, 1.618, 17.575], [7.591, 7.497, 24.227], [6.844, 2.78, 18.003], [6.226, 3.991, 22.752], [7.26, 2.12, 20.059], [0.976, 3.997, 22.753], [1.966, 2.099, 18.672], [1.21, 4.602, 16.67], [7.637, 2.246, 22.271], [3.583, 10.601, 20.072], [7.594, 3.994, 24.229], [3.182, 6.183, 20.211], [3.635, 9.24, 23.85], [8.886, 9.244, 23.855], [7.113, 6.068, 20.189], [6.222, 7.49, 22.753], [8.889, 5.743, 23.856], [2.341, 7.496, 24.22], [3.64, 2.24, 23.853], [4.221, 4.052, 17.008], [0.096, 2.053, 19.607], [6.224, 10.992, 22.752], [-0.143, 9.246, 22.465], [0.864, 3.66, 20.596], [3.602, 4.128, 20.06], [1.137, 0.594, 20.67], [2.123, 9.395, 17.811], [8.889, 2.246, 23.856], [3.102, 2.102, 20.244], [-0.141, 2.249, 22.465], [2.386, 5.741, 22.267], [0.971, 7.495, 22.749], [7.392, 9.003, 18.67], [0.381, 2.94, 14.759], [-0.143, 5.745, 22.463], [9.727, 9.548, 16.682], [3.683, 8.111, 20.043], [7.709, 7.792, 16.102], [9.09, 4.252, 16.213], [0.909, 8.257, 13.003], [2.128, 7.432, 15.553], [7.113, 8.63, 13.541], [2.499, 2.046, 15.978], [0.024, 5.718, 14.624], [5.132, 5.985, 19.291], [1.76, 6.447, 13.888], [6.217, 7.778, 20.702], [7.59, 5.97, 14.349], [8.564, 2.639, 17.122], [-0.131, 5.724, 18.907], [4.678, 6.986, 16.418], [7.422, 5.926, 18.221], [6.167, 0.636, 14.034], [2.955, 10.01, 12.383]]}, "run_times": ["melt and quench of 2 cells with the learned potential PET-MAD, 64 runs (163 atoms): 2,093 to 5,482 s each on 4 vCPUs (AMD EPYC, Intel Xeon).", "r²SCAN relaxation, 128 runs (163 atoms): 359 to 2,235 s each on 16 vCPUs (AMD EPYC, Intel Xeon).", "HSE06 single point, 4 runs (163 atoms): 521 to 1,198 s each on 16 vCPUs (AMD EPYC, Intel Xeon)."]}